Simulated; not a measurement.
{"formula": "Nb2O5", "space_group": "C2/c", "property": "a dopant's or impurity's charge states, levels and formation energy", "of": {"defect": "Er on Nb's site"}, "series": ["Guests on Nb's site in Nb2O5 (C2/c)", "Er on Nb's site in different crystals"], "results": {"r²SCAN": {"method": {"name": "r²SCAN supercell at one k-point, searched from several starting structures in PBEsol, corrected for its size, and set against HSE06's band edges, with the energies of the states that are stable or nearly so from a larger supercell of 168 atoms, with the 4f electrons of Er held in the core, as many as Er³⁺ has", "program": "VASP 6.6.1 for the supercells and the alignment of the band edges, and our DFT code for the host's permittivities, gap in HSE06 and competing phases, with our own scripts for the search, the relaxations and the size correction", "known_error": "As it's run here, against 16 measured levels of s and p elements on a site (12 in Si or Ge), this method was 0.09 eV off on average, or 7% of the gap (34% at worst), where guessing mid-gap is 31% off. That passed our mark. It gave no value for 2 more. The tests of the method as it's run here weren't blind: the calculation, and our rules for which values count, were refined after results on those cases had been seen, though nothing was fitted to them. Any level at which the 4f shell of Er gains or loses an electron is missing, and so is any charge that needs one. Formation energies were checked only for 8 interstitial 3d metals in Si, and were 0.43 eV (16%) from measured ones on average, and mostly too low.", "formation_energies": "They are VASP's, all raised by 0.73 eV, which is our DFT code's difference from it on single points at a charge of −2, each with its own elements. That is because VASP's PAW files here are lighter. The codes' difference can change with the guest's valence and bonds, so at another charge most of that shift may not apply."}, "values": {"host_band_gap_in_HSE06_eV": 4.06, "stable_charges": [0, -2], "further_charges_may_be_stable": true, "transition_levels": [{"charges": "0/-2", "above_valence_band_eV": 1.44, "below_conduction_band_eV": 2.62}], "formation_energy_with_fermi_level_at_valence_band_top_eV": {"0": 3.8, "-2": 6.68}, "formation_energy_with_fermi_level_in_mid_gap_eV": 2.62, "growth_for_these_energies": {"favours_the_defect": "most", "chemical_potentials_from_elements_at_0_K_eV": {"Er": -8.89, "Nb": -7.36}, "in_equilibrium_with": ["O₂ gas at 1000 K and 1 bar", "solid ErNbO₄ from the Materials Project"]}}, "bader_charges": {"method": "Bader's partition of r²SCAN's density in our DFT code, on VASP's structures and spins, in units of e. They are usually much smaller than formal charges.", "by_the_cell's_charge": {"0": {"guest": 2.26, "atom_that_it_replaces": 2.88, "nearest_neighbours": [{"element": "O", "count": 6, "mean_charge": -1.1, "in_the_perfect_crystal": -1.17}]}, "−2": {"guest": 2.23, "atom_that_it_replaces": 2.88, "nearest_neighbours": [{"element": "O", "count": 6, "mean_charge": -1.18, "in_the_perfect_crystal": -1.17}]}}}, "second_code": {"method": "Our DFT code repeated the stable states in r²SCAN as single points on VASP's structures and spins, with its own PAW files and its own energies of the elements. It then searched each for a lower electronic state, with the spin free and the atoms held. The structures, the band edges, any change in a larger supercell and any hydrogen-like estimate are taken from the first calculation, so those aren't checked.", "levels_above_valence_band": {"(0/−2)": {"VASP_eV": 1.44, "dft_eV": 1.42, "difference_as_percent_of_the_gap": -0.4}}, "formation_energy_from_the_elements_in_mid_gap": {"VASP_eV": 0.36, "dft_eV": 1.09, "difference_as_percent": 202.2}, "search_by_charge": {"0": "It found no state more than 0.05 eV lower.", "−2": "It found no state more than 0.05 eV lower."}}}, "HSE06": {"method": {"name": "HSE06 supercell at one k-point, with the atoms relaxed from where r²SCAN left them after a search in PBEsol, and corrected for its size, with r²SCAN's changes of energy in a larger supercell of 168 atoms, with the 4f electrons of Er held in the core, as many as Er³⁺ has", "program": "Our DFT code, after the semilocal runs in VASP 6.6.1, with our own scripts for the search, the relaxations and the size correction", "known_error": "As it's run here, against 18 measured levels of s and p elements on a site (13 in Si or Ge), this method was 0.08 eV off on average, or 9% of the gap (36% at worst), and mostly too high, where guessing mid-gap is 32% off. That passed our mark. The tests of the method as it's run here weren't blind: the calculation, and our rules for which values count, were refined after results on those cases had been seen, though nothing was fitted to them. Any level at which the 4f shell of Er gains or loses an electron is missing, and so is any charge that needs one."}, "values": {"host_band_gap_eV": 4.08, "stable_charges": [0, -2], "further_charges_may_be_stable": true, "transition_levels": [{"charges": "0/-2", "above_valence_band_eV": 1.55, "below_conduction_band_eV": 2.54}]}}, "DD-RSH-CAM": {"method": {"name": "DD-RSH-CAM supercell at one k-point, with the atoms relaxed from where r²SCAN left them after a search in PBEsol, and corrected for its size, with r²SCAN's changes of energy in a larger supercell of 168 atoms, with the 4f electrons of Er held in the core, as many as Er³⁺ has", "program": "Our DFT code, after the semilocal runs in VASP 6.6.1, with our own scripts for the search, the relaxations and the size correction", "known_error": "As it's run here, against 16 measured levels of s and p elements on a site (13 in Si or Ge), this method was 0.10 eV off on average, or 10% of the gap (42% at worst), and mostly too high, where guessing mid-gap is 31% off. That passed our mark. It gave no value for 2 more. The tests of the method as it's run here weren't blind: the calculation, and our rules for which values count, were refined after results on those cases had been seen, though nothing was fitted to them. Any level at which the 4f shell of Er gains or loses an electron is missing, and so is any charge that needs one."}, "values": {"host_band_gap_eV": 4.82, "stable_charges": [0, -2], "further_charges_may_be_stable": true, "transition_levels": [{"charges": "0/-2", "above_valence_band_eV": 2.16, "below_conduction_band_eV": 2.66}]}}}, "formation_energy_from_the_elements_in_mid_gap": {"about": "The guest comes from its element at 0 K, and any atom that it replaces returns to its own, so no compound limits their chemical potentials. The Fermi level is in the middle of HSE06's gap, and each method has its own lowest charge there. The elements have r²SCAN's structures and magnetic orders in each method, but for weak moments and moves worth under 0.05 eV, and any change that r²SCAN found in a larger supercell is added in each. Unless it's noted otherwise, the r²SCAN and rev-vdW-DF2 values are VASP's, shifted by our DFT code's difference from it on single points in r²SCAN. The HSE06 value comes from the same code and supercells as its levels, with no dispersion forces. The rev-vdW-DF2 value comes from single points in VASP on r²SCAN's structures and spins, at each charge within 0.5 eV of the lowest in r²SCAN. HSE06's and rev-vdW-DF2's formation energies haven't been checked against measurements. HSE06's value rests on elemental Nb, and a hybrid is poorly suited to a metal with partly filled d bands. The shift of VASP's values is 0.73 eV upwards. The 4f electrons of Er are held in the core, in the metal too, which may move all these values alike by some tenths of an eV.", "r²SCAN": {"program": "VASP, shifted towards our DFT code", "charge": -2, "energy_eV": 1.09}, "HSE06": {"program": "our DFT code", "charge": -2, "energy_eV": 1.07, "by_charge_with_fermi_level_at_valence_band_top_eV": {"0": 2.06, "−2": 5.15}}, "rev-vdW-DF2": {"program": "VASP, shifted towards our DFT code", "charge": -2, "energy_eV": 1.02}, "agreement": {"on_the_sign": "they agree", "spread_eV": 0.07, "spread_as_percent_of_the_mean_size": 7}}, "explaining_quantities": {"about": "These are for the first supercell, and the charges that came out stable, except those whose energy is only an estimate. Each functional relaxes from the last one's structure, and stops once it's predicted to gain under 8 meV more (16 in r²SCAN, after its first step), so distances may be a few hundredths of an Å off its own minimum, or still the last one's. One k-point can split bonds that should be equal, by as much as 6% for a soft centre in a narrow gap, and so a splitting of that size doesn't show a real distortion. A guest's move off its site may be false too. Orbitals are Kohn–Sham ones at the supercell's one k-point, which misses the band edges, and count from that functional's own valence-band top with no correction for the cell's charge, so they aren't transition levels. The nearest atoms needn't all be bonded.", "host_band_edges_on_r²SCAN's_structure_with_the_mean_potentials_aligned": {"r²SCAN": {"valence_band_top_eV": 0.0, "conduction_band_bottom_eV": 3.01}, "HSE06": {"valence_band_top_eV": -0.7, "conduction_band_bottom_eV": 3.36}}, "host_static_permittivity_in_r²SCAN_principal_values": [17.1, 30.3, 58.0], "r²SCAN": {"moments_and_shares": "within VASP's atomic spheres", "nearest_atoms_of_the_replaced_atom_Å": {"O": [1.82, 1.93, 1.96, 2.06, 2.23]}, "by_charge": {"0": {"nearest_atoms_Å": {"O": [2.12, 2.17, 2.18, 2.23, 2.24, 2.26]}, "guest_off_its_site_Å": 0.06, "largest_move_of_a_host_atom_Å": 0.88, "the_cell's_moment_μB": 0, "highest_filled_orbital": {"eV": -0.07, "percent_on_the_guest": 1}, "lowest_empty_orbital": {"eV": 3.08, "percent_on_the_guest": 0}}, "-2": {"nearest_atoms_Å": {"O": [2.09, 2.12, 2.16, 2.18, 2.27, 2.29]}, "guest_off_its_site_Å": 0.07, "largest_move_of_a_host_atom_Å": 0.27, "the_cell's_moment_μB": 0, "highest_filled_orbital": {"eV": -0.04, "percent_on_the_guest": 2}, "lowest_empty_orbital": {"eV": 3.1, "percent_on_the_guest": 0}}}}, "HSE06": {"moments_and_shares": "Hirshfeld's and Voronoi's, in our DFT code", "nearest_atoms_of_the_replaced_atom_Å": {"O": [1.78, 1.91, 1.94, 2.07, 2.12]}, "by_charge": {"0": {"nearest_atoms_Å": {"O": [2.19, 2.21, 2.23, 2.27, 2.3]}, "guest_off_its_site_Å": 0.07, "largest_move_of_a_host_atom_Å": 0.9, "the_cell's_moment_μB": 0, "highest_filled_orbital": {"eV": -0.13, "percent_on_the_guest": 0}, "lowest_empty_orbital": {"eV": 4.26, "percent_on_the_guest": 0}}, "-2": {"nearest_atoms_Å": {"O": [2.1, 2.2, 2.22, 2.31, 2.31]}, "guest_off_its_site_Å": 0.08, "largest_move_of_a_host_atom_Å": 0.33, "the_cell's_moment_μB": 0, "highest_filled_orbital": {"eV": -0.1, "percent_on_the_guest": 0}, "lowest_empty_orbital": {"eV": 4.26, "percent_on_the_guest": 0}}}}, "DD-RSH-CAM": {"moments_and_shares": "Hirshfeld's and Voronoi's, in our DFT code", "nearest_atoms_of_the_replaced_atom_Å": {"O": [1.77, 1.9, 1.94, 2.06, 2.12]}, "by_charge": {"0": {"nearest_atoms_Å": {"O": [2.15, 2.2, 2.21, 2.23, 2.27, 2.31]}, "guest_off_its_site_Å": 0.07, "largest_move_of_a_host_atom_Å": 0.91, "the_cell's_moment_μB": 0, "highest_filled_orbital": {"eV": -0.15, "percent_on_the_guest": 0}, "lowest_empty_orbital": {"eV": 5.03, "percent_on_the_guest": 0}}, "-2": {"nearest_atoms_Å": {"O": [2.1, 2.15, 2.21, 2.22, 2.31, 2.33]}, "guest_off_its_site_Å": 0.09, "largest_move_of_a_host_atom_Å": 0.34, "the_cell's_moment_μB": 0, "highest_filled_orbital": {"eV": -0.12, "percent_on_the_guest": 0}, "lowest_empty_orbital": {"eV": 5.03, "percent_on_the_guest": 0}}}}}, "structure": {"host": {"relaxed_in": "r²SCAN", "relaxed_by": "our DFT code", "cell": {"a": 12.795, "b": 4.893, "c": 5.577, "beta": 104.55}, "sites": [["Nb", "8f", 0.1403, 0.2423, 0.2512], ["O", "4e", 0, 0.1056, 0.25], ["O", "8f", 0.1099, 0.4453, 0.9734], ["O", "8f", 0.2055, 0.07, 0.6279]], "starting_structure": "a measured one from the Crystallography Open Database"}, "defect_in_r²SCAN": {"supercell_vectors_Å": [[6.397, -7.339, 0.03], [-7.823, -2.446, 5.362], [-4.971, -7.339, -5.421]], "the_16_nearest_atoms_from_the_guest_by_charge_Å": {"0": [["O", -1.94, -0.87, -0.02], ["O", 1.13, -1.67, -0.8], ["O", -0.78, 1.73, 1.08], ["O", 0.33, -0.79, 2.06], ["O", 0.88, 1.0, -1.8], ["O", 1.89, 1.0, 0.73], ["O", -1.02, -1.53, -2.68], ["O", -2.72, 1.51, -1.2], ["O", 2.28, 1.48, -1.98], ["Nb", 2.15, 0.07, 2.66], ["O", 2.85, -1.43, 1.5], ["Nb", -3.54, -0.01, -0.03], ["O", -0.68, -3.3, 1.1], ["O", 1.04, 3.38, -0.71], ["Nb", -0.68, -2.34, 2.66], ["Nb", 0.73, -2.33, -2.73]], "-2": [["O", 0.03, 1.05, -1.8], ["O", -1.92, -0.88, -0.04], ["O", 1.18, -1.64, -0.78], ["O", -0.76, 1.69, 1.14], ["O", 1.92, 0.98, 0.7], ["O", 0.36, -0.8, 2.12], ["O", -1.0, -1.59, -2.7], ["O", -2.76, 1.55, -1.2], ["Nb", 2.15, 0.13, 2.7], ["Nb", -3.5, 0.01, -0.05], ["O", 2.87, -1.41, 1.51], ["O", -0.65, -3.29, 1.12], ["O", 1.08, 3.38, -0.68], ["Nb", -0.65, -2.35, 2.68], ["Nb", 0.78, -2.32, -2.7], ["O", 2.61, 1.68, -2.06]]}}}, "notes": {"on all the methods": ["Charges from 0 to −2 were calculated, in a supercell of 70 atoms whose images lie 9.7 Å apart. There, at one mean-value k-point, away from Γ, VASP relaxed 45 defect structures with PBEsol, and then, with r²SCAN, the best at each charge that the defect held. A relaxation stops, often at its first step in the second functional, once it is predicted to gain under 4 meV more in the first or 8 meV in the second (16 after its first step), and that gain is counted. One that runs out of steps may have up to 50 meV left. The size correction (after Kumagai and Oba) uses a static permittivity of 17 to 58 by axis. Of the structures in PBEsol, 16 began from random distortions, at charges of 0 and −2, and eleven of these came to no usable end. Where PBEsol left other forms near the best there, the lowest few were relaxed in r²SCAN too. That stage, with its finds carried to nearby charges, lowered the first supercell's own state by 0.65 eV at 0.", "The 4f electrons of Er are held in the core, so any band edge, level or trapping that they would bring is left out. No run was made at a positive charge, since the search stops where PBEsol shows no level of the defect's own for more holes, so such a state isn't ruled out.", "This Er has no valence electron left to give once the defect's charge is −2, so at 0 the further holes are on the host's atoms.", "Only the nearest neighbours are listed, so longer bonds may be left out.", "Every value leaves out spin–orbit coupling, which in r²SCAN hardly changes the host's gap.", "The host was relaxed with its symmetry kept. On a coarser k-mesh that both codes took, VASP's gap with the supercell's PAW files differs from our DFT code's in HSE06 by −0.085 eV (−2.1%), and in DD-RSH-CAM by −0.088 eV (−1.8%). The conduction-band bottom is set by our DFT code's gap, so depths below it from VASP's cells would change by as much against VASP's own.", "DD-RSH-CAM's share of exact exchange comes from the electronic permittivity in r²SCAN, and wasn't made self-consistent. Fitted to the screening in the random-phase approximation on r²SCAN's bands, its inverse range is 1.41 Å⁻¹.", "The search can still miss a lower structure. In 91 settled defects of a random sample, twelve further random starting structures at each charge that they held lowered the least energy at some Fermi level by over 0.1 eV in 11, in r²SCAN's first supercell. The median of those falls was 0.4 eV (17% of the gap), and the largest 1.9 eV. Counting unstable charges too, 27 of 424 states fell by over 0.1 eV. This record's values include no such further random structures.", "To scale any error here, 0.1 eV is 2.5% of this crystal's gap in HSE06. The tests and other runs of ours that the methods' notes cite mostly used earlier builds of the programs."], "on r²SCAN": ["Aligned by the mean electrostatic potential, HSE06's valence-band top lies 0.70 eV below r²SCAN's, and its conduction-band bottom 0.35 eV above r²SCAN's, whose gap is 3.01 eV with the supercell's settings. Unless it is said below, a deep level stays put while those edges move, so its depth changes by that edge's shift.", "With r²SCAN, VASP also relaxed the states that are stable or nearly so in a larger supercell, of 168 atoms whose images lie 12.8 Å apart, and corrected them likewise. That changed their energies by −0.01 eV at 0, −0.01 eV at −1 with the hole trapped and +0.04 eV at −2. The results include those changes, while the structures and the relaxation that follows a capture are the first cell's. Any other charge takes the change of the nearest one that was repeated without a trapped carrier. Counting from the valence-band top, the first cell alone gave (0/−2) at 1.41 eV.", "The level (0/−2) takes more than one electron at once (negative U), and there the charge −1 lies 0.40 eV higher with its hole self-trapped (and its self-interaction taken out).", "At a charge of −2, it has 6 O at 2.09 to 2.29 Å, where Nb had 6 O at 1.80 to 2.22 Å. At a charge of 0, it has 6 O at 2.12 to 2.26 Å, where Nb had 6 O at 1.80 to 2.22 Å, and one O atom has moved 0.9 Å off its site, and two O have formed a bond of 1.49 Å.", "The following capture's numbers are only for information, and aren't settled, since one of its two states is never stable. At a charge of −1 the defect can capture an electron from the conduction-band bottom, which frees 3.02 eV. The atoms then move, by 2.7 amu^½ Å in mass-weighted distance, and give 1.30 eV to phonons, so the emission peaks at 1.72 eV. Of that relaxation, 0.35 eV is the correction for the cell's size, mostly for the ions' polarisation beyond it. The motion and its forces are only those within the cell. By the forces that set off that motion, the phonons' mean energy is 54 meV, and so the Huang–Rhys factor is 24. That makes the band 0.63 eV wide at half its height in the cold, and 0.71 eV at 300 K. The two states' parabolas cross 0.57 eV up, which is the classical barrier to capture without light. Any error in HSE06's gap passes into these energies. This capture is at the level (−1/−2), 1.04 eV above the valence-band top and 3.02 eV below the conduction-band bottom. That isn't among the levels above, since the state at a charge of −1 misses being stable by 0.40 eV where it comes nearest. In that state the hole traps itself. 68% of its orbital is on one O, with 14% in all on two more O nearby. The first O's bond to Nb, of 1.82 Å, lengthens by 0.20 Å, and its bond to Er, of 2.09 Å, lengthens by 0.06 Å.", "With the Fermi level at the valence-band top, the formation energy is 5.64 eV at a charge of −1. By these runs that charge is never stable.", "O₂ is taken as no richer than at 1000 K and 1 bar, and all else is at 0 K. With the Fermi level less than 0.72 eV below the conduction-band bottom its energy is below zero, so it would form until it had pushed the Fermi level back.", "In such a compound of Nb, HSE06's gap may be too wide as well as too narrow, and the levels' depths err with it. The edges' error also passes into the formation energies of charged states, and of those with a shallow or localised carrier.", "The chemical potentials rest on energies at 0 K in r²SCAN, by our DFT code, of the elements, the host and any competing phases, each relaxed within its symmetry and searched for lower magnetic states in small cells. Those phases were picked from lists of known and predicted crystals by earlier calculations and learned potentials' estimates, so one may have been missed. Unmeasured cells that seem to be only the host with a little of the guest weren't counted.", "In our DFT code's runs too the 4f electrons of Er were held in the core, which can put a potential that is counted from the metal some tenths of an eV off.", "Between the charges 0 and −2 this Er's Bader charge changes by only 0.03 e, so the carriers that make that difference probably lie mostly on the host's atoms."], "on HSE06": ["Our DFT code then relaxed the perfect cell and three of the defect's structures in HSE06, on the same lattice. The perfect cell's atoms moved by up to 0.11 Å, which gained 1.05 eV, and the defect's structures were given the same moves beforehand. The valence-band top and the gap of 4.08 eV are HSE06's by our DFT code for the crystal's own cell, whose atoms were relaxed likewise, but on a k-mesh and with its symmetry kept. That widened the gap by 0.02 eV.", "At each structure's end our DFT code searched for a lower electronic state, with the net spin free. The atoms were held in that search, so it can miss a state that is lower only once they have moved. For the states that count it found none more than 0.03 eV lower.", "With r²SCAN, VASP also relaxed the states that are stable or nearly so in a larger supercell, of 168 atoms whose images lie 12.8 Å apart, and corrected them likewise. That changed their energies by −0.01 eV at 0, −0.01 eV at −1 and +0.04 eV at −2. HSE06 wasn't run in that cell, and its energies at those charges are given the same changes. Any other charge takes the change of the nearest one that was repeated without a trapped carrier. Where its own hole is spread and not trapped, that state takes the change of the one without it.", "As the Fermi level rises through the gap, the defect's charge goes from 0 to −2. (0/−2) lies 1.55 eV above the valence-band top and 2.54 eV below the conduction-band bottom. It takes more than one electron at once (negative U), and there the charge −1 lies 0.41 eV higher. No positive state was found to be stable in the gap.", "Counting from the valence-band top, the study from r²SCAN's energies, in HSE06's gap of 4.06 eV on r²SCAN's structure, has (0/−2) at 1.44 eV.", "At a charge of −2, it has 6 O at 2.10 to 2.31 Å, where Nb had 6 O at 1.76 to 2.22 Å.", "The defect's own relaxation in HSE06 gained 0.18 eV at 0, 0.15 eV at −1 and 0.16 eV at −2.", "The following capture's numbers are only for information, and aren't settled, since one of its two states isn't counted as stable. Its luminescence isn't settled, since with the atoms held the charge of −1 didn't stay on the defect, so these numbers are only for information. Of that relaxation, 0.16 eV is the correction for the cell's size, mostly for the ions' polarisation beyond it. The motion and its forces are only those within the cell. By the forces that set off that motion, the phonons' mean energy is 15 meV, and so the Huang–Rhys factor is 154. The two states' parabolas cross 0.01 eV up, which is the classical barrier to capture without light. Any error in HSE06's gap passes into these energies. That isn't among the levels above, since the state at a charge of −1 misses being stable by 0.41 eV where it comes nearest.", "In such a compound of Nb, HSE06's gap may be too wide as well as too narrow, and the levels' depths err with it."], "on DD-RSH-CAM": ["Our DFT code then relaxed the perfect cell and three of the defect's structures in DD-RSH-CAM, on the same lattice. The perfect cell's atoms moved by up to 0.15 Å, which gained 1.88 eV, and the defect's structures were given the same moves beforehand. The valence-band top and the gap of 4.82 eV are DD-RSH-CAM's by our DFT code for the crystal's own cell, whose atoms were relaxed likewise, but on a k-mesh and with its symmetry kept. That hardly changed the gap. DD-RSH-CAM's share of exact exchange falls from 100% at short range to 18% at long range, which is the inverse of the crystal's electronic permittivity, and is half way between at 0.3 Å. Where a band edge is made of d levels whose shell isn't full, DD-RSH-CAM's gap can be far too wide: by 1 to 3 eV in the monoxides from MnO to NiO (Liu et al., 2020, J. Phys.: Condens. Matter 32, 015502). In our tests it is 0.7 eV too wide in TiO₂, whose shell is empty, and in LiCoO₂, whose cobalt has no moment, it is 6.5 eV where HSE06 gives 4.2.", "At each structure's end our DFT code searched for a lower electronic state, with the net spin free. The atoms were held in that search, so it can miss a state that is lower only once they have moved. For the states that count it found none more than 0.03 eV lower.", "With r²SCAN, VASP also relaxed the states that are stable or nearly so in a larger supercell, of 168 atoms whose images lie 12.8 Å apart, and corrected them likewise. That changed their energies by −0.01 eV at 0, −0.01 eV at −1 and +0.04 eV at −2. DD-RSH-CAM wasn't run in that cell, and its energies at those charges are given the same changes. Any other charge takes the change of the nearest one that was repeated without a trapped carrier. Where its own hole is spread and not trapped, that state takes the change of the one without it.", "As the Fermi level rises through the gap, the defect's charge goes from 0 to −2. (0/−2) lies 2.16 eV above the valence-band top and 2.66 eV below the conduction-band bottom. It takes more than one electron at once (negative U), and there the charge −1 lies 0.22 eV higher. No positive state was found to be stable in the gap.", "Counting from the valence-band top, the study from r²SCAN's energies, in HSE06's gap of 4.1 eV, has (0/−2) at 1.44 eV. That puts (0/−2) 2.62 eV below HSE06's conduction-band bottom.", "At a charge of −2, it has 6 O at 2.10 to 2.33 Å, where Nb had 6 O at 1.75 to 2.21 Å. At a charge of 0, it has 6 O at 2.15 to 2.31 Å, where Nb had 6 O at 1.75 to 2.21 Å, and one O atom has moved 0.9 Å off its site, and two O have formed a bond of 1.43 Å.", "The defect's own relaxation in DD-RSH-CAM gained 0.27 eV at 0, 0.24 eV at −1 and 0.25 eV at −2.", "The following capture's numbers are only for information, and aren't settled, since one of its two states isn't counted as stable. Its luminescence isn't settled, since with the atoms held the charge of −1 didn't stay on the defect, so these numbers are only for information. Of that relaxation, 0.15 eV is the correction for the cell's size, mostly for the ions' polarisation beyond it. The motion and its forces are only those within the cell. By the forces that set off that motion, the phonons' mean energy is 17 meV, and so the Huang–Rhys factor is 143. The two states' parabolas cross 0.00 eV up, which is the classical barrier to capture without light. Any error in DD-RSH-CAM's gap passes into these energies. That isn't among the levels above, since the state at a charge of −1 misses being stable by 0.22 eV where it comes nearest."]}, "run_times": ["HSE06 single point, with a search for lower states, in our DFT code, 2 runs (70 atoms): 276 to 688 s each on 8 vCPUs (AMD EPYC).", "HSE06 relaxation, with a search for lower states, in our DFT code, 4 runs (70 atoms): 216 to 1,490 s each on 8 vCPUs (AMD EPYC, Intel Xeon).", "HSE06 band edges of the host in our DFT code (14 atoms): 23 s on 16 vCPUs (AMD EPYC).", "HSE06 relaxation of the host's own cell in our DFT code (14 atoms): 71 s on 8 vCPUs (AMD EPYC).", "HSE06 band edges of the host in our DFT code (14 atoms): 105 s on 8 vCPUs (Intel Xeon).", "DD-RSH-CAM single point, with a search for lower states, in our DFT code, 2 runs (70 atoms): 458 to 1,380 s each on 8 vCPUs (AMD EPYC, Intel Xeon).", "DD-RSH-CAM relaxation, with a search for lower states, in our DFT code, 4 runs (70 atoms): 336 to 1,926 s each on 8 vCPUs (AMD EPYC, Intel Xeon).", "DD-RSH-CAM band edges of the host in our DFT code (14 atoms): 26 s on 16 vCPUs (AMD EPYC).", "DD-RSH-CAM relaxation of the host's own cell in our DFT code (14 atoms): 243 s on 8 vCPUs (Intel Xeon).", "DD-RSH-CAM band edges of the host in our DFT code (14 atoms): 176 s on 8 vCPUs (Intel Xeon).", "HSE06 single point of a reference in our DFT code, 2 runs (1 to 2 atoms): 20 to 30 s each on 8 vCPUs (AMD EPYC).", "r²SCAN single point, with a search for lower states, in our DFT code, 3 runs (70 atoms): 72 to 125 s each on 8 vCPUs (Intel Xeon).", "r²SCAN single point of a reference in our DFT code, 2 runs (1 to 2 atoms): 5 s each on 8 vCPUs (AMD EPYC)."]}